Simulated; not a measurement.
{"material": "amorphous SiO₂/largely crystalline HfO₂ with an oxide layer of 75% B and 25% Sn", "family": "dipole layers between amorphous silica and largely crystalline hafnia", "design": {"dopant": "Sn", "codopant": "B", "share": 75}, "added_cations_1e14_per_cm2": {"B": 5.44, "Sn": 1.81}, "method": "Learned potentials made this structure. NEP89 quenched the two films, and PET-MAD relaxed them, and then, with every mass set to 25 u, melted the middle of the stack at 5000 K, held it at 3200 K for 4.5 ps, cooled it to 1400 K in 9 ps and then to 100 K, and relaxed it. r²SCAN at 500 eV (PAW, Γ point, dipole correction) then relaxed it for up to 12 steps, towards 0.12 eV/Å. Atoms tagged 0 stayed where the potentials put them, and those tagged 2 moved as one body. The undoped stacks' and crystalline oxides' values were calculated beforehand in the DFT code, with the same PAW files. A threshold shift is the vacuum step of a blank, which is the same stack with a layer of HfO₂, less this stack's.", "check_against_measurements": "This method missed its check: for six elements, differences between mean shifts were 0.32 V off, where 0.25 was allowed and predicting no change gives 0.44. That supports a large change's direction, and not its size. The other quantities are unchecked. No measured shift was compared for B. No measured shift was compared for Sn.", "limits": "There is no silicon channel, gate metal or fixed charge, and the layer was put at the interface by hand. The potentials have no explicit long-range electrostatics. PET-MAD's energies favour large dipoles more than r²SCAN's do, so it probably exaggerates differences between layers. The slab's free faces can set its gap. The melt's height is fixed by an assumed volume for each oxide, which the added thickness mostly repeats.", "note": "This is one small glass. Its step scatters from glass to glass by 0.6 to 1.2 V, depending on the layer, so only the mean of many is a prediction. A state's shares are as the DFT code divides it among the atoms, and another division would give other shares.", "zero_of_the_shifts": "The blank only adds HfO₂ to HfO₂, which should shift nothing, yet its vacuum step lies 0.26 ± 0.05 V from that of the stack with no layer, for an unknown cause. So the zero of these shifts is unsure by about that much, and those from the blank were mostly more negative than the measured ones. This layer's mean shift is negative from the blank and positive from the stack with no layer, so the calculation doesn't show which way it moves a threshold.", "threshold_shift_of_all_cells_V": {"mean": -0.013, "standard_error": 0.08, "cells": 111, "mean_from_the_stack_with_no_layer": 0.24}, "r2SCAN": {"vacuum_step_hafnia_less_silica_eV": -1.306, "slab_gap_eV": 1.455, "highest_filled_state_shares": {"Si": 0.0, "O": 0.96, "Hf": 0.04, "B": 0.0, "Sn": 0.01}, "lowest_empty_state_shares": {"Si": 0.01, "O": 0.52, "Hf": 0.04, "B": 0.01, "Sn": 0.43}, "threshold_shift_V": 0.065, "largest_force_left_eV_per_angstrom": 0.664, "dopants": {"B": {"effective_coordination_number": 2.98, "oxygen_bond_angstrom": 1.371, "share_of_its_oxygens_on_Si": 0.24, "share_of_its_oxygens_on_Hf": 0.59}, "Sn": {"effective_coordination_number": 4.58, "oxygen_bond_angstrom": 2.05, "share_of_its_oxygens_on_Si": 0.11, "share_of_its_oxygens_on_Hf": 0.78}}, "Si_O_Si_bridges": 45, "oxygens_on_one_Si": 6, "O_O_bonds": 0}, "structure_from_the_learned_potentials": {"cell_angstrom": [10.5, 10.5, 29.0], "elements": "Si Si O O O O Si Si O Si Si Si O O Si O O O O O Si Si Si O Si Si O O Si Si O Si O O O O O Si Si O O O O O O O O O O O Si O Si O O O Si O O O Si O O O O O O O O Si Si O O O O O Hf Hf Hf O O O Hf O O O O O Hf O Hf O Hf O O O O Hf O O Hf O Hf Hf Hf O O Hf Hf O Hf O O O O O Hf O O O O O Hf Hf Hf O Hf O Hf O O O O O O Hf O O O O O Hf O Hf O O O B O O O O Sn B O O O O B O B B O B Sn", "tags": "111011101000100000101010100111110001000011100110010010100101111001100101112111111212122221212121122212221112112222121112212121122211112222221121111111111111111111111", "positions_angstrom": [[1.823, 0.352, 12.355], [8.089, 1.094, 9.281], [2.055, 5.729, 9.654], [2.651, 1.291, 7.305], [6.009, 7.162, 16.421], [8.247, 10.082, 12.325], [4.731, 7.91, 12.255], [8.625, 1.405, 6.195], [8.476, 7.445, 12.751], [2.862, 2.906, 7.235], [1.826, 6.92, 8.588], [10.411, 3.842, 6.146], [5.188, 6.379, 12.096], [6.499, 3.457, 7.469], [7.624, 4.631, 7.513], [4.256, 3.054, 6.314], [7.015, 5.874, 6.689], [8.949, 10.359, 5.773], [6.097, 8.739, 12.441], [7.37, 8.236, 5.647], [9.263, 0.801, 11.999], [3.783, 0.12, 7.342], [3.363, 4.782, 9.728], [3.461, 9.398, 6.311], [7.647, 8.6, 11.976], [7.291, 8.768, 8.853], [8.755, 1.414, 7.839], [9.301, 4.998, 13.504], [9.678, 3.76, 12.526], [7.75, 3.928, 10.329], [8.974, 2.256, 12.729], [5.178, 5.116, 11.144], [2.096, 7.242, 5.442], [6.136, 8.044, 7.963], [7.091, 1.838, 5.709], [3.16, 4.141, 13.726], [9.135, 4.276, 7.058], [0.604, 6.722, 5.929], [6.324, 7.329, 6.5], [3.176, 3.6, 8.694], [2.476, 1.693, 12.955], [0.229, 0.404, 12.487], [7.362, 2.42, 9.857], [7.843, 4.937, 9.076], [9.776, 2.42, 5.564], [7.607, 8.208, 10.354], [1.71, 8.332, 9.407], [1.421, 3.504, 6.729], [3.222, 7.095, 7.765], [9.188, 4.112, 11.023], [3.409, 7.758, 6.287], [8.639, 8.682, 7.894], [9.014, 6.552, 14.042], [4.869, 7.239, 5.778], [3.894, 8.452, 10.964], [10.0, 7.893, 5.664], [8.78, 8.806, 6.246], [2.242, 0.05, 10.814], [7.026, 10.352, 9.101], [7.804, 6.36, 15.07], [1.939, 3.093, 13.592], [6.563, 4.348, 11.339], [3.775, 4.228, 11.211], [5.224, 0.85, 7.118], [3.758, 9.966, 8.803], [0.782, 3.6, 12.56], [4.82, 5.556, 9.574], [0.204, 5.249, 5.309], [0.657, 6.54, 7.547], [2.898, 9.31, 10.011], [5.748, 2.313, 6.597], [9.27, 0.839, 10.36], [2.459, 8.644, 15.333], [6.354, 2.524, 19.967], [7.908, 2.464, 23.686], [1.273, 2.939, 15.08], [5.774, 6.57, 18.377], [4.233, 4.191, 19.649], [3.007, 8.041, 19.498], [2.383, 4.219, 18.708], [10.224, 7.042, 17.74], [2.658, 5.969, 23.679], [9.665, 7.093, 19.551], [10.35, 2.467, 23.629], [8.95, 9.184, 19.806], [7.91, 5.963, 23.681], [2.651, 9.468, 23.683], [10.303, 7.72, 21.672], [9.054, 7.716, 23.258], [5.165, 4.729, 14.857], [6.468, 9.464, 22.158], [3.734, 9.951, 19.87], [9.055, 0.713, 23.26], [9.022, 5.216, 19.476], [7.581, 4.211, 21.869], [7.494, 7.642, 18.996], [9.138, 2.658, 19.061], [3.802, 0.715, 23.259], [5.054, 0.714, 21.674], [7.583, 0.712, 21.872], [2.246, 3.937, 16.716], [5.054, 7.713, 21.672], [3.802, 7.717, 23.256], [3.804, 4.216, 23.26], [9.697, 0.371, 18.772], [4.666, 8.26, 18.29], [4.894, 10.04, 15.058], [1.218, 5.969, 22.152], [5.344, 0.738, 19.536], [6.392, 5.417, 19.99], [6.468, 5.963, 22.157], [7.582, 7.715, 21.87], [5.054, 4.214, 21.675], [10.305, 0.715, 21.673], [0.701, 1.42, 17.918], [10.351, 5.968, 23.626], [0.581, 8.2, 16.442], [10.244, 7.299, 14.777], [3.908, 6.22, 19.591], [2.332, 7.719, 21.864], [2.333, 0.718, 21.867], [0.923, 6.076, 20.06], [6.467, 2.461, 22.159], [7.503, 3.935, 18.798], [1.215, 9.468, 22.153], [1.185, 2.408, 20.153], [2.242, 0.821, 19.195], [10.346, 9.468, 23.628], [1.218, 2.467, 22.155], [2.657, 2.468, 23.684], [2.211, 8.076, 17.727], [7.228, 2.924, 17.05], [3.729, 2.715, 16.526], [5.238, 4.44, 17.98], [5.093, 9.464, 23.626], [9.055, 4.212, 23.256], [5.099, 2.464, 23.632], [5.1, 5.968, 23.632], [7.903, 9.464, 23.691], [2.333, 4.217, 21.869], [2.943, 0.217, 17.434], [0.281, 4.044, 19.333], [10.304, 4.213, 21.67], [3.954, 9.307, 16.679], [5.601, 0.227, 17.585], [1.182, 9.646, 19.918], [6.571, 9.597, 20.047], [7.092, 6.361, 16.218], [7.876, 0.413, 18.039], [7.419, 5.581, 17.325], [2.272, 9.572, 13.184], [5.753, 1.75, 14.666], [5.576, 3.195, 16.049], [6.918, 0.251, 17.1], [7.097, 0.143, 15.768], [3.024, 5.433, 15.705], [10.143, 9.73, 17.162], [0.228, 4.039, 17.279], [5.877, 0.474, 15.091], [3.832, 2.108, 19.531], [7.625, 8.86, 19.561], [2.857, 8.716, 14.035], [3.823, 7.868, 13.583], [3.807, 4.83, 14.74], [9.881, 2.378, 16.291]]}, "structure_after_r2SCAN": {"cell_angstrom": [10.5, 10.5, 29.0], "elements": "Si Si O O O O Si Si O Si Si Si O O Si O O O O O Si Si Si O Si Si O O Si Si O Si O O O O O Si Si O O O O O O O O O O O Si O Si O O O Si O O O Si O O O O O O O O Si Si O O O O O Hf Hf Hf O O O Hf O O O O O Hf O Hf O Hf O O O O Hf O O Hf O Hf Hf Hf O O Hf Hf O Hf O O O O O Hf O O O O O Hf Hf Hf O Hf O Hf O O O O O O Hf O O O O O Hf O Hf O O O B O O O O Sn B O O O O B O B B O B Sn", "tags": "111011101000100000101010100111110001000011100110010010100101111001100101112111111212122221212121122212221112112222121112212121122211112222221121111111111111111111111", "positions_angstrom": [[1.707, 0.108, 12.42], [8.064, 1.09, 9.256], [2.055, 5.736, 9.666], [2.651, 1.291, 7.305], [5.657, 6.685, 16.312], [8.189, 9.935, 12.333], [4.691, 7.815, 12.198], [8.625, 1.405, 6.195], [8.351, 7.282, 12.71], [2.862, 2.906, 7.235], [1.826, 6.92, 8.588], [10.411, 3.842, 6.146], [5.258, 6.32, 12.09], [6.499, 3.457, 7.469], [7.624, 4.631, 7.513], [4.256, 3.054, 6.314], [7.015, 5.874, 6.689], [8.949, 10.359, 5.773], [6.018, 8.695, 12.438], [7.37, 8.236, 5.647], [9.154, 0.671, 11.984], [3.783, 0.12, 7.342], [3.343, 4.763, 9.751], [3.461, 9.398, 6.311], [7.558, 8.484, 11.958], [7.291, 8.768, 8.853], [8.755, 1.414, 7.839], [9.109, 4.788, 13.491], [9.504, 3.56, 12.524], [7.707, 3.882, 10.285], [8.776, 2.084, 12.758], [5.169, 5.054, 11.147], [2.096, 7.242, 5.442], [6.136, 8.044, 7.963], [7.091, 1.838, 5.709], [2.71, 3.848, 14.091], [9.135, 4.276, 7.058], [0.604, 6.722, 5.929], [6.324, 7.329, 6.5], [3.176, 3.6, 8.694], [2.338, 1.401, 13.157], [0.126, 0.296, 12.454], [7.294, 2.397, 9.795], [7.843, 4.937, 9.076], [9.776, 2.42, 5.564], [7.554, 8.155, 10.34], [1.688, 8.339, 9.386], [1.421, 3.504, 6.729], [3.222, 7.095, 7.765], [9.145, 3.944, 11.004], [3.409, 7.758, 6.287], [8.639, 8.682, 7.894], [8.818, 6.341, 13.978], [4.869, 7.239, 5.778], [3.903, 8.33, 10.877], [10.0, 7.893, 5.664], [8.78, 8.806, 6.246], [2.281, -0.076, 10.925], [7.026, 10.352, 9.101], [7.549, 6.198, 14.951], [1.604, 2.727, 13.727], [6.541, 4.261, 11.335], [3.727, 4.237, 11.268], [5.224, 0.85, 7.118], [3.758, 9.966, 8.803], [0.598, 3.317, 12.626], [4.816, 5.496, 9.589], [0.204, 5.249, 5.309], [0.657, 6.54, 7.547], [2.911, 9.261, 9.99], [5.748, 2.313, 6.597], [9.202, 0.799, 10.366], [2.337, 8.17, 15.291], [6.242, 1.946, 19.839], [7.756, 1.848, 23.586], [0.78, 2.471, 15.162], [5.623, 6.053, 18.266], [4.24, 3.514, 19.537], [2.914, 7.396, 19.438], [2.31, 3.539, 18.634], [10.117, 6.506, 17.672], [2.506, 5.353, 23.58], [9.534, 6.549, 19.459], [10.197, 1.851, 23.529], [8.781, 8.594, 19.749], [7.758, 5.347, 23.581], [2.499, 8.852, 23.584], [10.151, 7.104, 21.572], [8.902, 7.1, 23.159], [5.035, 4.18, 14.746], [6.315, 8.848, 22.059], [3.542, 9.371, 19.807], [8.903, 0.097, 23.161], [8.884, 4.669, 19.403], [7.428, 3.594, 21.769], [7.338, 7.05, 18.917], [9.053, 2.164, 18.833], [3.649, 0.099, 23.159], [4.902, 0.098, 21.574], [7.431, 0.096, 21.773], [2.127, 3.37, 16.659], [4.902, 7.097, 21.572], [3.65, 7.101, 23.156], [3.652, 3.6, 23.16], [9.647, -0.216, 18.858], [4.584, 7.754, 18.322], [4.864, 9.56, 15.063], [1.066, 5.353, 22.053], [5.21, 0.124, 19.48], [6.216, 4.769, 19.83], [6.316, 5.347, 22.058], [7.43, 7.099, 21.771], [4.902, 3.598, 21.576], [10.153, 0.099, 21.573], [0.471, 0.964, 17.629], [10.198, 5.352, 23.526], [0.484, 7.724, 16.424], [10.071, 6.992, 14.761], [3.832, 5.547, 19.345], [2.18, 7.103, 21.765], [2.181, 0.102, 21.767], [0.83, 5.496, 19.956], [6.315, 1.845, 22.059], [7.404, 3.459, 18.695], [1.063, 8.852, 22.054], [0.958, 1.716, 20.0], [2.159, 0.213, 19.069], [10.194, 8.852, 23.528], [1.066, 1.851, 22.056], [2.504, 1.852, 23.585], [2.138, 7.499, 17.686], [7.615, 2.555, 16.635], [3.616, 2.191, 16.338], [5.387, 3.534, 17.835], [4.94, 8.848, 23.526], [8.903, 3.596, 23.156], [4.946, 1.848, 23.533], [4.948, 5.352, 23.532], [7.751, 8.848, 23.592], [2.18, 3.601, 21.769], [2.88, -0.353, 17.338], [0.251, 3.532, 19.354], [10.152, 3.597, 21.57], [3.907, 8.696, 16.601], [5.576, -0.346, 17.538], [0.954, 9.141, 19.78], [6.419, 8.994, 19.96], [6.826, 5.99, 16.062], [7.84, -0.065, 18.029], [7.198, 5.144, 17.122], [1.952, 9.273, 13.256], [5.811, 1.224, 14.624], [5.522, 2.662, 15.923], [6.899, -0.314, 17.091], [7.103, -0.399, 15.756], [3.16, 4.984, 16.089], [10.068, 9.183, 17.271], [0.092, 3.719, 17.301], [5.887, -0.066, 15.078], [3.708, 1.501, 19.473], [7.47, 8.26, 19.499], [2.667, 8.397, 13.981], [3.699, 7.696, 13.457], [3.69, 4.419, 14.927], [9.61, 2.116, 16.657]]}, "run_times": ["melt and quench of 2 cells with the learned potential PET-MAD, 64 runs (165 atoms): 3,891 to 7,274 s each on 4 vCPUs (AMD EPYC).", "r²SCAN relaxation, 127 runs (165 atoms): 132 to 909 s each on 16 vCPUs (AMD EPYC, Intel Xeon).", "HSE06 single point, 4 runs (165 atoms): 714 to 772 s each on 16 vCPUs (Intel Xeon)."]}